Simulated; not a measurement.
{"step": "O–H + H′₂ → O–H′ + HH′", "site": "a dangling bond on O, backed by one Si", "place": "5.3 Å into the amorphous SiO₂ from interface 1, strained Si₀.₇₅Ge₀.₂₅(001) under SiO₂", "stack": "SiO₂ on strained Si₀.₇₅Ge₀.₂₅(001)", "series": ["the step X–H + H′₂ → X–H′ + HH′ (X is the site's own atom), at the dangling bonds in a stack of SiO₂ on strained Si₀.₇₅Ge₀.₂₅(001)", "X–H + H′₂ → X–H′ + HH′ (X is the site's own atom), at the dangling bond that H115 leaves in a stack of SiO₂ on Si(001) (model 3), and in stacks of the same bonding, by the channel's share of Ge"], "model": "The clean cell has 208 atoms and is 10.9 × 10.9 Å in the plane. It repeats 18 Å of Si₀.₇₅Ge₀.₂₅ and 12 Å of amorphous SiO₂, with no vacuum. In the plane the Si₀.₇₅Ge₀.₂₅ has r²SCAN's lattice constant of Si (a = 5.444 Å). The alloy is ordered, but its atoms that bond to the film's anions are all Si, and so are those that bear H. Its band edges are those of a 16-atom cell of another order, which in r²SCAN lay within 0.06 eV (about 10% of the gap) of the mean of six random 64-atom ones. The film is one small, fully bonded network of about 2.2 g/cm³, which stands in for the glass. The channel's atoms with one, two and three bonds to O number 2, 5 and 2 at interface 1, and 2, 5 and 0 at interface 2. The cell has the bonds of a model of SiO₂ on Si(001). That is one of 48 networks that were annealed by switching bonds under a model of springs, with six H atoms on chosen sorts of site. The learned potential PET-MAD relaxed the lowest, and r²SCAN chose among eight for a low energy, a clean gap, a small field in the channel and a usual density. The cell was aged until 47 anneals and pushes with PET-MAD proposed nothing that r²SCAN put 0.01 eV lower. r²SCAN then relaxed its atoms and its period. A real interface has many local structures, and this is only one. The disorder of so small a cell leaves a built-in field of about 0.5 V/nm in the film, in HSE06, which shifts its levels with depth. The alloy's order has two planes of pure Si and two of half Ge in turn, which a trend with depth will follow. The three planes beside interface 2 have no Ge.", "method": "Plane-wave PAW DFT in our DFT code, with waves that fade out about a cutoff of 510 eV and end at 561, the one k-point (¼, ¼, ¼) and 0.01 eV of Gaussian smearing. A model of springs sketched routes for this step, with its possible partners and the sides from which they meet. A learned potential followed those, and proposed 3 routes. The meta-GGA r²SCAN took a single point at each one's top, and relaxed the ends of each, with all atoms free in a fixed lattice. It ran a climbing-image nudged elastic band of five inner images on 3 of them, and the one with about the lowest top is given, with a preference for the named bonds and for low ends. The screened hybrid HSE06 then relaxed that route's ends and band again. The values in the double range-separated hybrid HISS are single points on HSE06's structures. The values in r²SCAN+rVV10 and the GGA RPBE are single points on r²SCAN's structures. The periodic images of each stage's fitted dipole are removed by this study's own model of layered dielectrics. Every functional's start, top and end were solved with a search for lower electronic states. This is one step at one site of one model, and another mechanism can be lower. The energies have no vibrations, tunnelling or temperature.", "known_errors": "Against 10 measured activation energies of H₂'s reaction with dangling bonds and of the H's loss, with zero-point terms, HSE06 was 0.35 eV off on average (16% of their size). That missed our marks, but beat predicting no change between like cases. The others' mean misses were: HISS 0.36 eV (17%), r²SCAN 0.39 eV (18%). At the Si and Ge of a channel, its barriers counted from H₂ in the gas were on average 0.33 eV too low (21%), and its energies to free an H atom 0.48 eV too high (18%). Some of the measured barriers count from H₂ dissolved in the oxide, which could move that first error by 0.1 eV (6%) either way. Those are all in Si, SiGe, SiC or SiO₂, and no other material's, passivant's or step's energy was checked. In 162 cases drawn at random, a wider search from another seed found a top over 0.1 eV lower in r²SCAN for 11, by up to 1.05 eV (65% of its barrier). In 124 cases, VASP's r²SCAN barrier on the same structures differed by 0.01 eV on average (0.9%).", "notes": ["In r²SCAN another route's start, with the reactants placed otherwise, lies 0.13 eV under this one's, so the barrier from there is that much higher.", "In r²SCAN another route's end, with the products placed otherwise, lies 0.09 eV under this one's, so the barrier from there is that much higher."], "conventions": "The reaction energy is the end's less the start's. Each is this route's own local minimum, with the reactants or the products side by side, and their lowest form can lie well under it. Atoms keep their numbers in the clean stack, but for added ones and the site's own H, which follow those, and z runs across the layers. Each near atom is given in one periodic image, so a bond may cross the cell's edge. An IAO charge is an atom's charge in our DFT code's intrinsic atomic orbitals.", "bonds_in_HSE06": {"broken": ["O114–H209", "H210–H211"], "formed": ["O114–H210", "H209–H211"]}, "barrier_eV": {"HSE06": 2.8, "HISS": 3.02, "r²SCAN": 2.74, "r²SCAN+rVV10": 2.73, "RPBE": 2.6}, "reverse_barrier_eV": {"HSE06": 2.89, "HISS": 3.1, "r²SCAN": 2.81, "r²SCAN+rVV10": 2.8, "RPBE": 2.78}, "reaction_energy_eV": {"HSE06": -0.09, "HISS": -0.08, "r²SCAN": -0.07, "r²SCAN+rVV10": -0.07, "RPBE": -0.18}, "eV over the neutral passivated site alone and H₂ in the gas": {"start": {"HSE06": 0.17, "HISS": 0.13, "r²SCAN": 0.14, "r²SCAN+rVV10": 0.06, "RPBE": 0.39}, "top": {"HSE06": 2.97, "HISS": 3.15, "r²SCAN": 2.88, "r²SCAN+rVV10": 2.78, "RPBE": 2.99}, "end": {"HSE06": 0.08, "HISS": 0.05, "r²SCAN": 0.06, "r²SCAN+rVV10": -0.01, "RPBE": 0.2}}, "agreement_of_the_functionals": {"spread_of_the_barrier": "0.42 eV, or 15% of HSE06's barrier", "all_give_the_reaction_energy_one_sign": true}, "paths": {"HSE06": {"distance_along_it_angstrom": [0.0, 1.57, 3.26, 5.05, 6.72, 7.82, 9.31], "uncorrected_energy_eV": [0.0, 2.8, 0.0, 0.0, -0.04, -0.06, -0.09], "lengths_angstrom": {"O114–H209": [0.96, 1.37, 2.77, 2.71, 2.91, 2.94, 2.67], "O114–H210": [2.8, 1.37, 0.96, 0.96, 0.96, 0.96, 0.96], "H209–H211": [1.82, 0.98, 0.75, 0.75, 0.75, 0.75, 0.74], "H210–H211": [0.75, 0.97, 1.87, 1.92, 1.97, 2.09, 3.84]}}, "r²SCAN": {"distance_along_it_angstrom": [0.0, 0.79, 2.46, 4.16, 5.23, 6.75, 8.86], "uncorrected_energy_eV": [0.0, -0.01, 2.74, 0.0, 0.01, 0.04, -0.07], "lengths_angstrom": {"O114–H209": [0.96, 0.96, 1.39, 2.78, 2.51, 2.33, 2.68], "O114–H210": [2.83, 2.62, 1.38, 0.96, 0.96, 0.96, 0.96], "H209–H211": [1.85, 2.36, 0.98, 0.74, 0.74, 0.74, 0.74], "H210–H211": [0.74, 0.74, 0.98, 1.87, 2.53, 2.77, 3.87]}}}, "hydrogen's_vibrations_in_r²SCAN": {"moving_atoms_with_all_others_held": ["H209", "H210", "H211"], "harmonic_modes_per_cm": {"start": [126, 216, 237, 292, 417, 566, 777, 3722, 4384], "top": ["2487i", 161, 282, 473, 940, 1220, 1574, 2389, 2649], "end": [124, 177, 187, 262, 266, 315, 730, 3750, 4407]}, "zero_point_energy_to_add_eV": {"barrier": {"H": -0.065, "D": -0.046}, "reverse_barrier": {"H": -0.033, "D": -0.023}, "reaction_energy": {"H": -0.032, "D": -0.023}}}, "rates": {"about": "Estimates as (kT/h) exp(−barrier/kT), with any zero-point term above, and with no entropy or tunnelling. They are for atoms that already lie as at that end, so the supply of a reactant isn't in them. A barrier under 0.15 eV has none, nor has a path with no top between its ends, or an end that is held or that lies over a dip. The isotope ratio is from the harmonic partition functions of the modes above. An error of 0.1 eV is a factor of 18 at 125 °C, and of 6 at 400 °C.", "forward at 125 °C": {"log10_per_second": {"HSE06": -21.7, "HISS": -24.5, "r²SCAN": -20.9, "r²SCAN+rVV10": -20.8, "RPBE": -19.2}, "spread_in_decades": 5.3, "rate_over_that_with_D_for_every_moving_H": 3.2}, "forward at 400 °C": {"log10_per_second": {"HSE06": -7.3, "HISS": -9.0, "r²SCAN": -6.9, "r²SCAN+rVV10": -6.8, "RPBE": -5.8}, "spread_in_decades": 3.2, "rate_over_that_with_D_for_every_moving_H": 2.6}, "reverse at 125 °C": {"log10_per_second": {"HSE06": -23.2, "HISS": -25.9, "r²SCAN": -22.2, "r²SCAN+rVV10": -22.1, "RPBE": -21.9}, "spread_in_decades": 4.0, "rate_over_that_with_D_for_every_moving_H": 2.9}, "reverse at 400 °C": {"log10_per_second": {"HSE06": -8.2, "HISS": -9.8, "r²SCAN": -7.6, "r²SCAN+rVV10": -7.6, "RPBE": -7.4}, "spread_in_decades": 2.4, "rate_over_that_with_D_for_every_moving_H": 2.5}}, "electrons_in_HSE06": {"gap of Si₀.₇₅Ge₀.₂₅, eV": 0.91, "start": {"iao_charges": {"H209": 0.41, "H210": 0.01, "H211": 0.0, "O114": -0.86}}, "top": {"iao_charges": {"H209": 0.31, "H210": 0.31, "H211": -0.06, "O114": -0.93}}, "end": {"iao_charges": {"H209": 0.0, "H210": 0.42, "H211": -0.01, "O114": -0.86}}}, "ends_in_HSE06": {"start": [{"atom": "H209", "bonds_angstrom": {"O114": 0.957}}, {"atom": "H210", "bonds_angstrom": {"H211": 0.746}}, {"atom": "H211", "bonds_angstrom": {"H210": 0.746}}, {"atom": "O114", "bonds_angstrom": {"H209": 0.957, "Si124": 1.612}, "bond_angles_degrees": [120.5]}], "end": [{"atom": "H209", "bonds_angstrom": {"H211": 0.744}}, {"atom": "H210", "bonds_angstrom": {"O114": 0.956}}, {"atom": "H211", "bonds_angstrom": {"H209": 0.744}}, {"atom": "O114", "bonds_angstrom": {"H210": 0.956, "Si124": 1.615}, "bond_angles_degrees": [122.8]}]}, "near_atoms_in_HSE06_angstrom": {"start": {"H211": [-0.41, -0.18, 0.38], "H210": [0.11, -0.55, 0.0], "H209": [0.33, 1.23, -0.51], "O114": [0.71, 2.06, -0.79], "O162": [-0.21, 1.81, 2.23], "O145": [-0.21, -2.67, -1.19], "H113": [1.88, -1.21, 1.97], "O150": [-2.51, 0.58, 1.55], "O149": [-3.11, 0.02, -0.88], "O192": [-0.3, -1.03, -3.19], "O195": [0.4, -3.14, 1.31], "Si124": [0.82, 2.44, -2.35], "Si136": [-1.69, 1.35, 2.71], "Si134": [-0.95, -2.38, -2.58], "Si112": [1.17, -2.37, 2.5], "O177": [-0.34, 1.67, -3.17], "Si121": [-0.31, -3.75, 0.01], "Si141": [-3.76, 0.31, 0.56], "Si142": [1.07, 2.69, 2.7], "O148": [1.79, 3.47, 1.51], "O157": [2.27, 2.04, -2.96], "O158": [4.24, 1.61, -1.2], "O166": [0.63, 4.05, -2.51], "O172": [3.67, -0.12, -3.17], "Si127": [3.73, 1.43, -2.72], "O168": [2.52, 4.35, -0.81], "O206": [3.93, -2.59, -2.39], "Si126": [1.36, 5.15, -1.59], "Si135": [4.65, -1.4, -3.21]}, "top, those over 0.1 Å from the start": {"H211": [0.0, 0.0, 0.0], "H210": [0.7, 0.49, -0.47], "H209": [-0.1, 0.94, -0.23], "O114": [0.78, 1.81, -0.84], "O166": [0.59, 4.0, -2.43]}, "end, those over 0.1 Å from the start": {"H211": [2.45, -1.1, -0.66], "H210": [0.08, 1.88, -0.21], "H209": [2.14, -0.47, -0.42], "O114": [0.83, 1.82, -0.79], "O166": [0.58, 4.0, -2.42]}}, "other_routes_in_r²SCAN": ["Its top lies 0.02 eV over the given one's.", "Its top lies 0.08 eV over the given one's."], "run_times": ["r²SCAN relaxation in our DFT code (208 atoms): 37 s on 16 vCPUs (AMD EPYC).", "r²SCAN single point with a search for lower states in our DFT code, 4 runs (208 to 210 atoms): 97 to 179 s each on 16 vCPUs (AMD EPYC, Intel Xeon, Intel Xeon 6975P-C).", "sketches of the reaction's routes from a model of springs: 4 s on 2 vCPUs (AMD EPYC).", "searches for saddles and their ends with a learned potential, and not DFT (210 atoms): 30 s on one shared H100.", "r²SCAN single point in our DFT code, 3 runs (210 atoms): 61 to 73 s each on 16 vCPUs (AMD EPYC 9755, Intel Xeon 6975P-C).", "r²SCAN relaxation of a reaction's end in our DFT code, 6 runs (210 atoms): 102 to 299 s each on 16 vCPUs (Intel Xeon).", "r²SCAN elastic band in our DFT code, 3 runs (210 atoms): 1,227 to 2,928 s each on 16 vCPUs (Intel Xeon).", "HSE06 relaxation in our DFT code (208 atoms): 221 s on 16 vCPUs (AMD EPYC).", "HSE06 single point with a search for lower states in our DFT code, 4 runs (208 to 210 atoms): 29 to 34 s each on one H100.", "HSE06 relaxation of a reaction's end in our DFT code, 2 runs (210 atoms): 258 to 567 s each on 16 vCPUs (AMD EPYC, AMD EPYC 9755).", "HSE06 elastic band in our DFT code (210 atoms): 4,599 s on 32 vCPUs (AMD EPYC).", "HISS single point with a search for lower states in our DFT code, 3 runs (210 atoms): 45 s each on one H100.", "HISS single point with a search for lower states in our DFT code (208 atoms): 58 s on one H200.", "RPBE single point with a search for lower states in our DFT code, 4 runs (208 to 210 atoms): 51 to 126 s each on 16 vCPUs (AMD EPYC, AMD EPYC 9R45, Intel Xeon).", "r²SCAN+rVV10 single point with a search for lower states in our DFT code, 4 runs (208 to 210 atoms): 75 to 259 s each on 16 vCPUs (AMD EPYC, AMD EPYC 9755, Intel Xeon).", "r²SCAN displacements of hydrogen in our DFT code, 3 runs (210 atoms): 352 to 915 s each on 16 vCPUs (AMD EPYC, Intel Xeon)."]}